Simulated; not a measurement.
{"formula": "Au2(Se2O5)(SeO3)2", "space_group": "C2/c", "property": "point defect", "of": {"defect": "interstitial O"}, "method": {"name": "r²SCAN supercell at one k-point, searched from several starting structures in PBEsol, corrected for its size, and set against HSE06's band edges", "program": "VASP 6.6.1, with our DFT code for the band edges and the permittivity, and pydefect 0.10.1 for the correction"}, "notes": ["Charges from +2 to −2 were calculated, in a supercell of 102 atoms whose images lie 12.0 Å apart. There, at one mean-value k-point, away from Γ, VASP relaxed 16 defect structures with PBEsol, and then, with r²SCAN, the best at each charge that the defect held. A relaxation stops, often at its first step in the second functional, once it is predicted to gain under 4 meV more in the first or 8 meV in the second, and that gain is counted. One that runs out of steps may have up to 50 meV left. The size correction (after Kumagai and Oba) uses a static permittivity of 5.4 to 10.7 by axis.", "The remaining notes are on the crystal's structure and ground state.", "In our tests on compounds of Rh, Ir, Pd, Pt or Au with oxygen or a halogen, the gap in r²SCAN was typically 30 to 50% narrower than HSE06's, which may itself be too wide."], "caution": "Some of these results are doubtful; see the notes after them.", "structure": {"cell": {"a": 20.503, "b": 4.189, "c": 13.412, "beta": 115.25}, "sites": [["Au", "4a", 0, 0, 0], ["Au", "4c", 0.25, 0.25, 0], ["Se", "8f", 0.0757, 0.2509, 0.2486], ["Se", "8f", 0.1675, 0.2377, 0.5877], ["O", "4e", 0, 0.0173, 0.25], ["O", "8f", 0.0342, 0.3575, 0.1096], ["O", "8f", 0.0966, 0.0102, 0.499], ["O", "8f", 0.1285, 0.0451, 0.7537], ["O", "8f", 0.1772, 0.4122, 0.4777], ["O", "8f", 0.2337, 0.0501, 0.1243]], "relaxed_in": "r²SCAN", "starting_structure": "a measured one from the Crystallography Open Database"}, "values": {"host_band_gap_eV": 2.98, "stable_charges": [1, 0, -2], "transition_levels": [{"charges": "+1/0", "above_valence_band_eV": 0.49, "below_conduction_band_eV": 2.49}, {"charges": "0/-2", "above_valence_band_eV": 2.92, "below_conduction_band_eV": 0.06}], "formation_energy_with_fermi_level_at_valence_band_top_eV": {"+2": 0.87, "+1": 0.73, "0": 1.22, "-1": 4.78, "-2": 7.07}, "formation_energy_with_fermi_level_in_mid_gap_eV": 1.22, "growth_for_these_energies": {"chemical_potentials_from_elements_at_0_K_eV": {"O": -0.44}, "in_equilibrium_with": ["elemental Au", "solid SeO₂ from the Materials Project"]}, "unpaired_electrons": {"+1": 1, "0": 0, "-2": 0}, "capture_of_a_carrier": {"charge_before": 1, "captures": "electron", "zero_phonon_line_eV": 2.49, "relaxation_energy_eV": 2.13, "mean_phonon_energy_meV": null, "huang_rhys_factor": null, "classical_barrier_to_nonradiative_capture_eV": null, "emission_peak_if_radiative_eV": null, "emission_width_at_300_K_eV": null}}, "ground_state": {"method": "r²SCAN", "program": "our DFT code", "energy_above_hull_meV_per_atom": 0, "magnetic_order": "none"}, "notes_on_the_results": {"notes": ["Aligned by the mean electrostatic potential, HSE06's valence-band top lies 0.64 eV below r²SCAN's, and its conduction-band bottom 0.46 eV above r²SCAN's, whose gap is 1.88 eV with the supercell's settings. These values leave out spin–orbit coupling, which widens the ground state's gap by 0.05 eV. Unless it is said below, a deep level stays put while those edges move, so its depth changes by that edge's shift.", "The level (0/−2) takes more than one electron at once (negative U), and there the charge −1 lies 0.63 eV higher.", "At a charge of −2, it has 2 Se at 1.70 to 2.00 Å, and 2 O atoms have moved 0.7 to 0.8 Å away from it. At a charge of 0, it has 1 Se at 1.59 Å. At a charge of +1, with one unpaired electron and 87% of the atoms' spin on two O, it has 1 O at 1.30 Å.", "By these energies the crystal can't form from O₂ at 1000 K and 1 bar (−1.10 eV for O), so the growth that needs the least of that gas is taken, whether or not it is the best. From its element at 0 K, whatever else that would form, it costs 0.44 eV less.", "At a charge of +1 the defect can capture an electron from the conduction-band bottom, which frees 2.49 eV. The atoms then rearrange, by 16.6 amu^½ Å in mass-weighted distance, and give 2.13 eV to phonons, so the emission peaks at 0.37 eV. Of that relaxation, 0.12 eV is the correction for the cell's size, mostly for the ions' polarisation beyond it. The motion and its forces are only those within the cell. An atom moves by 1.5 Å or more, so that distance is too long if a like site lies nearer. By the forces that set off that motion, the phonons' mean energy is 26 meV, and so the Huang–Rhys factor is 83. That makes the band 0.55 eV wide at half its height in the cold, and 0.81 eV at 300 K. The two states' parabolas cross 0.02 eV up, which is the classical barrier to capture without light. Any error in HSE06's gap passes into these energies. One pair of parabolas doesn't describe so long a move, so the phonons' energy, the Huang–Rhys factor and the barrier can't be trusted. By these energies so much of what the capture frees goes to phonons that it would hardly give light, so its peak and width are only for information. The electron is taken from its band's edge, though by this method it first traps itself in this crystal, by 0.47 eV, which would lower the zero-phonon line by as much. In our tests in GaN, this method's emission peaks were 0.15 to 0.9 eV too low.", "That near the conduction-band bottom, and at so high a charge, (0/−2) may not lie in the gap at all, given the error of the correction for the cell's size.", "At a charge of +2, where it isn't stable, the last carriers may be the band's own, which only so small a cell holds near the defect. The level (+1/0) lies inside r²SCAN's own valence band, and would leave the gap if it moved with that edge to HSE06's. The level (0/−2) lies inside r²SCAN's own conduction band, and would leave the gap if it moved with that edge to HSE06's. By this method, the last electron at a charge of −2 is bound hardly more deeply, if at all, than one that traps itself in the perfect crystal, which gains 0.47 eV with its self-interaction avoided. So it may belong or pass to the host, and that charge may not be stable. Each charge's spin was chosen at a k-point that splits degenerate levels, and in PBEsol unless another came close there, so a higher one may be the true one. Only its likeliest places were calculated, so a lower one may have been missed. Only the nearest neighbours are listed, so longer bonds may be left out. HSE06 often makes so wide a gap too narrow, by a few tenths of an eV or, in the widest, by over 2 eV, so levels may lie further from one edge or both than is given, and one just inside the true gap may be missed. The edges' error also passes into the formation energies of charged states, and of those with a shallow or localised carrier."], "on_the_method": {"known_error": "This sort of defect wasn't checked systematically, but donors' levels deeper than 0.1 eV were 0.4 eV from measured ones on average, and anion vacancies' 0.6 eV; formation energies were 0.5 eV off for Schottky and Frenkel pairs, nearly all in halides, and a like calculation of neutral oxygen vacancies was 0.8 eV off."}}, "run_times": {"this_property": ["Our DFT code, r²SCAN single point (34 atoms, 24 k-points): 18 s on 4 vCPUs (AMD EPYC).", "Our DFT code, HSE06 single point with band energies (34 atoms, 24 k-points, bands at 3 k-points): 4.2 min on 32 vCPUs (AMD EPYC).", "Our DFT code, r²SCAN single point with band energies (34 atoms, 48 k-points, bands at 4 k-points): 16 s on 16 vCPUs (AMD EPYC).", "Our DFT code, r²SCAN DFPT Γ-point phonons, permittivity and Born charges with their ground state (34 atoms, 40 k-points, further k-points of its own for the field's response): 3.6 min on 16 vCPUs (AMD EPYC).", "pydefect, finite-size charge corrections, 25 runs: 1 to 9 s each on 4 vCPUs, summing to 79 s.", "Its runs, timed or not, include those on the perfect crystal, and any on an element, but not those behind its hull of competing phases."]}}